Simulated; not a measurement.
{"formula": "BaCrF4", "space_group": "C2/m", "property": "orbital make-up of the electronic states", "method": {"name": "r²SCAN+U (U = 1 eV on Cr), with Löwdin's projections of the states", "program": "our DFT code", "known_error": "In our tests on eleven compounds of Cr to Ni, VASP's U, which acts on other orbitals than our DFT code's, gave the d states 1 to 9 points more of the valence edge, in one made the lowest empty state another band's, and moved the d states' centre up by up to 0.4 eV and the anion's p down by up to 0.6 in the five where those were compared, while another choice of orbitals often changes a share by 10 to 60% of itself."}, "notes": ["Our DFT code projects the states on free atoms' orbitals, made orthogonal by Löwdin's method, and our own script averages over energy, so counts and shares are approximate.", "A shell's centre is the mean energy of the middle 80% of its filled states, over all its element's atoms, and its marks are the means around their 10% and 90% points. Its count includes its share of the bonds, so a formally empty shell has one too.", "What a shell has below the lowest energy that is counted, as in the 2s bands of N, O and F, is left out, so its count can be short.", "Energies are from the valence-band top, and states are counted down to −12 eV, or −17 for Ba 5p. A shell may have gaps between its marks, so its centre is a mean and needn't be a level. Weight in a distant band can pull a mark far out, and the centre too.", "The U lowers the filled states of the shell that it acts on and raises the empty ones, so these figures depend on its size.", "The shares of the highest filled and the lowest empty state are means over any states that are degenerate with them. Those within 0.3 eV can differ, since a flatter band nearby can outweigh that state.", "The empty d shell of Ba is projected on for the shares, and not for the counts.", "The d shell of Ba is wide enough to take in part of the neighbours' states, so its weight in the filled states can be too high.", "These states are calculated without spin–orbit coupling, which would split Ba 5p.", "The remaining notes are on the crystal's structure and ground state.", "In our tests on five chlorides and bromides, the gap in r²SCAN with a U was up to 1.5 eV too narrow. We have tested no fluoride, whose gap may be several eV too narrow.", "r²SCAN+U can choose the wrong magnetic order, or give one to a crystal that really has none."], "caution": "Some of these results are doubtful; see the notes after them.", "structure": {"cell": {"a": 6.344, "b": 6.127, "c": 5.572, "beta": 103.03}, "sites": [["Ba", "2a", 0, 0, 0], ["Cr", "2d", 0, 0.5, 0.5], ["F", "8j", 0.158, 0.2813, 0.7278]], "relaxed_in": "r²SCAN+U (U = 1 eV on Cr)", "starting_structure": "a calculated one from the Alexandria database"}, "values": {"filled_shells": {"Ba 5p": {"electrons_per_atom": 5.9, "centre_eV": -11.62, "lower_mark_eV": -11.7, "upper_mark_eV": -10.1}, "Cr 3d": {"electrons_per_atom": 4.3, "centre_eV": -0.97, "lower_mark_eV": -5.2, "upper_mark_eV": -0.1}, "F 2p": {"electrons_per_atom": 5.8, "centre_eV": -4.64, "lower_mark_eV": -5.6, "upper_mark_eV": -3.8}}, "shares_within_0.3_eV_of_the_valence_band_top_percent": {"Cr 3d": 84, "F 2p": 10, "Ba 5d": 1, "the rest": 5}, "shares_within_0.3_eV_of_the_conduction_band_bottom_percent": {"Cr 3d": 25, "F 2p": 2, "Ba 5d": 1, "the rest": 72}, "shares_of_the_highest_filled_state_percent": {"Cr 3d": 79, "F 2p": 13, "the rest": 8}, "shares_of_the_lowest_empty_state_percent": {"Cr 3d": 18, "the rest": 82}, "other_spins_edge_below_the_valence_band_top_eV": 3.6, "other_spins_edge_above_the_conduction_band_bottom_eV": 0.3, "top_and_bottom_have_opposite_spins": true}, "ground_state": {"method": "r²SCAN+U", "program": "our DFT code", "energy_above_hull_meV_per_atom": 75, "magnetic_order": "ferromagnetic", "kind_of_order_is_decided_in_this_method": false}, "notes_on_the_results": {"notes": ["The highest energy at which Ba 5p holds most of the states is −11.37 eV, and the next band begins 5.20 eV above that.", "The rest of the states lies in shells that aren't named, such as most elements' outer s, or in no orbital, as between the atoms. At the conduction-band bottom it is so large that the named shells are a poor description. Most metals' empty p shells aren't projected on, so their neighbours' counts and shares take in part of that weight.", "The remaining notes are on the crystal's structure and ground state.", "Another structure of this formula, one built by analogy with a form of SrCrF₄, in space group I4/mcm, lies 25 meV per atom below the crystal.", "The lowest calculated mixture of competing phases rests on the fitted energy of Cr, with which that metal's compounds are usually off by 0.1 eV for each of its atoms, and seldom by over 0.3. Alloys and other metal-rich compounds of Cr are left out in r²SCAN+U, and one of them might lower the mixture.", "The magnetic order is undecided, since the lowest states are too close to rank with confidence.", "The gap depends on the order: in r²SCAN+U and on the same k-points, another state, with opposed spins and no net moment, has a gap that is 0.21 eV wider.", "The electrons with a U may settle in several states, and this is the lowest that a search found in this cell."]}, "run_times": {"this_property": ["Our DFT code, r²SCAN+U single point with density of states, 2 runs (6 atoms, 180 k-points, 1,690-point k-mesh for the density of states, spin-polarised): 11 to 25 s each on 16 vCPUs (AMD EPYC).", "Of these, the runs added for the analysis of the shells (methods run: r²SCAN+U) used 2.9 vCPU-minutes.", "Of these, the runs added for the analysis of the band edges (methods run: r²SCAN+U) used 6.7 vCPU-minutes.", "A calculation may also rest on runs that weren't added for it."]}}